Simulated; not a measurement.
{"formula": "Sr4TlSn3", "space_group": "Pmm2", "property": "electric field gradients and quadrupole couplings", "method": {"name": "r²SCAN", "program": "dft", "known_error": "In our tests on 74 crystals, 83 quadrupole couplings of various elements lay typically 10% from the measured ones, and within 25% four times in five, though small ones can be far off."}, "notes": ["The gradients are for atoms at rest. Vzz is the tensor's principal value of largest size. A coupling is the size of eQVzz/h, for the isotope's tabulated quadrupole moment Q (Stone, IAEA, INDC(NDS)-0833, 2021). A site's number counts its element's sites in the structure's order.", "Spin–orbit coupling is left out, which can move the gradients at and beside Tl and Sn. In our tests it moved some heavy elements' by next to nothing, and Bi's in Bi₂Se₃ by over half.", "We haven't compared a gradient at Tl with measurement, so the known error doesn't cover it."], "caution": "Some of these results are doubtful; see the notes after them.", "values": {"sites": {"Sr1": {"Vzz_1e21_V_per_m2": -1.08, "asymmetry": 0.88, "Vzz_axis": "along a", "isotope": "87Sr", "quadrupole_coupling_size_MHz": 7.94, "highest_NQR_line_MHz": 1.24}, "Sr2": {"Vzz_1e21_V_per_m2": 2.25, "asymmetry": 0.72, "Vzz_axis": "along c (towards a neighbouring Sn)", "isotope": "87Sr", "quadrupole_coupling_size_MHz": 16.6, "highest_NQR_line_MHz": 2.64}, "Sr3": {"Vzz_1e21_V_per_m2": 1.56, "asymmetry": 0.21, "Vzz_axis": "along b", "isotope": "87Sr", "quadrupole_coupling_size_MHz": 11.5, "highest_NQR_line_MHz": 1.91}, "Sr4": {"Vzz_1e21_V_per_m2": -2.6, "asymmetry": 0.14, "Vzz_axis": "along a", "isotope": "87Sr", "quadrupole_coupling_size_MHz": 19.2, "highest_NQR_line_MHz": 3.2}, "Tl": {"Vzz_1e21_V_per_m2": 9.95, "asymmetry": 0.12}, "Sn1": {"Vzz_1e21_V_per_m2": -19.5, "asymmetry": 0.65}, "Sn2": {"Vzz_1e21_V_per_m2": -10.1, "asymmetry": 0.66}, "Sn3": {"Vzz_1e21_V_per_m2": -19.6, "asymmetry": 0.6}}}, "structure": {"cell": {"a": 4.634, "b": 5.018, "c": 12.126}, "sites": [["Sr", "1a", 0, 0, 0], ["Sr", "1b", 0, 0.5, 0.4987], ["Sr", "1c", 0.5, 0, 0.2713], ["Sr", "1d", 0.5, 0.5, 0.7684], ["Tl", "1a", 0, 0, 0.7169], ["Sn", "1b", 0, 0.5, 0.2106], ["Sn", "1c", 0.5, 0, 0.5566], ["Sn", "1d", 0.5, 0.5, 0.0573]], "relaxed_in": "r²SCAN", "starting_structure": "a calculated one from the Alexandria database"}, "ground_state": {"method": "r²SCAN", "program": "dft", "energy_above_hull_meV_per_atom": 0, "magnetic_order": "none"}, "notes_on_the_results": {"notes": ["At Tl, Sn1, Sn2 and Sn3, a coarser mesh of k-points may change the gradient by up to a quarter, or by 0.04 × 10²¹ V/m² where it is small.", "Where the asymmetry is near 1, Vzz's sign and axis say little."]}, "run_times": {"this_property": ["r²SCAN single point with electric field gradients, 2 runs (8 atoms): 9 s (704 k-points) and 15 s (1,430 k-points) on 16 vCPUs (AMD EPYC)."]}}